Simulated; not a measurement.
{"formula": "Ga3AlP4", "space_group": "P-43m", "property": "point defect", "of": {"defect": "interstitial P"}, "method": {"name": "HSE06 supercell at one k-point, with the atoms relaxed from where r²SCAN left them after a search in PBEsol, and corrected for its size, with r²SCAN's changes of energy in a larger supercell of 96 atoms", "program": "VASP 6.6.1, with our DFT code for the band gap and the permittivities, and pydefect 0.10.1 for the correction", "known_error": "This sort of defect wasn't checked systematically, but donors' levels deeper than 0.1 eV were 0.3 eV from measured ones on average, and anion vacancies' 0.5 eV; those tests had no larger supercell and no relaxation in the hybrid."}, "notes": ["Each charge's spin was chosen in PBEsol, at a k-point that splits degenerate levels, so a higher one may be the true one. Only its likeliest places were calculated, so a lower one may have been missed. Only the nearest neighbours are listed, so longer bonds may be left out.", "The remaining notes are on the crystal's structure and ground state.", "The gap in r²SCAN is typically 20 to 30% too narrow, by our tests."], "caution": "Some of these results are doubtful; see the notes after them.", "values": {"host_band_gap_eV": 2.29, "stable_charges": [1, 0, -1], "transition_levels": [{"charges": "+1/0", "above_valence_band_eV": 1.25, "below_conduction_band_eV": 1.04}, {"charges": "0/-1", "above_valence_band_eV": 1.28, "below_conduction_band_eV": 1.01}], "capture_of_a_carrier": {"charge_before": 0, "captures": "hole", "zero_phonon_line_eV": 1.25, "relaxation_energy_eV": 1.09, "mean_phonon_energy_meV": null, "huang_rhys_factor": null, "classical_barrier_to_nonradiative_capture_eV": null, "emission_peak_if_radiative_eV": null, "emission_width_at_300_K_eV": null}}, "structure": {"cell": {"a": 5.46}, "sites": [["Ga", "3c", 0, 0.5, 0.5], ["Al", "1a", 0, 0, 0], ["P", "4e", 0.25, 0.25, 0.25]], "relaxed_in": "r²SCAN", "starting_structure": "an ordered model of a disordered alloy, made by putting other elements into a structure from the Materials Project or the Crystallography Open Database and relaxing it with the learned potential PET-OMat"}, "ground_state": {"method": "r²SCAN", "program": "our DFT code", "energy_above_hull_meV_per_atom": 3, "magnetic_order": "none"}, "notes_on_the_results": {"notes": ["Charges from +3 to −3 were calculated, in a supercell of 48 atoms whose images lie 9.5 Å apart. There, at one mean-value k-point, away from Γ, VASP relaxed 38 defect structures with PBEsol, and then, with r²SCAN, the best at each charge that the defect held. A relaxation stops, often at its first step in the second functional, once it is predicted to gain under 4 meV more in the first or 8 meV in the second, and that gain is counted. One that runs out of steps may have up to 50 meV left. The size correction (after Kumagai and Oba) uses a static permittivity of 10.9.", "VASP then relaxed the perfect cell and six of the defect's structures in HSE06, on the same lattice. The perfect cell's atoms hardly moved. The valence-band top is the perfect cell's highest level, moved by r²SCAN's step from its k-point to the true top, and the gap of 2.3 eV is HSE06's by our DFT code.", "With r²SCAN, VASP also relaxed the states that are stable or nearly so in a larger supercell, of 96 atoms whose images lie 13.4 Å apart, and corrected them likewise. That changed their energies by 0.00 eV at +3, −0.03 eV at +2, +0.09 eV at +1, −0.01 eV at 0 and −0.03 eV at −1. HSE06 wasn't run in that cell, and its energies at those charges are given the same changes.", "As the Fermi level rises through the gap, the defect's charge goes from +1 to 0, then −1. (+1/0) lies 1.25 eV above the valence-band top and 1.04 eV below the conduction-band bottom. (0/−1) lies 1.28 eV above the valence-band top and 1.01 eV below the conduction-band bottom.", "Counting from the valence-band top, the study from r²SCAN's energies, in the same gap, has (+1/0) at 1.12 eV; (0/−1) at 1.28 eV.", "At a charge of −1, it has 1 P at 2.16 Å, 1 Ga at 2.22 Å and 1 Al at 2.32 Å, and one P atom has moved 1.0 Å away from it. At a charge of 0, with one unpaired electron and 67% of the atoms' spin on two P, it has 1 P at 2.09 Å, 1 Ga at 2.25 Å and 1 Al at 2.43 Å, and one P atom has moved 0.9 Å away from it. At a charge of +1, it has 2 P at 2.20 Å and 1 Ga at 2.23 Å, and one Ga atom has moved 0.9 Å away from it.", "At a charge of +3 it can rearrange, but the best such structure that was found misses being stable by 0.22 eV where it comes nearest: it has 4 P at 2.32 Å.", "The defect's own relaxation in HSE06 gained 0.01 eV at +3, 0.01 eV at +2, 0.01 eV at +1, 0.01 eV at 0, 0.01 eV at −1 and 0.01 eV at −3.", "At a charge of 0 the defect can capture a hole from the valence-band top, which frees 1.25 eV. The atoms then rearrange, by 14.6 amu^½ Å in mass-weighted distance, and give 1.09 eV to phonons, so the emission peaks at 0.17 eV. Of that relaxation, 0.05 eV is the correction for the cell's size, mostly for the ions' polarisation beyond it. The motion and its forces are only those within the cell. An atom moves by 1.5 Å or more, so that distance is too long if a like site lies nearer. By the forces that set off that motion, the phonons' mean energy is 15 meV, and so the Huang–Rhys factor is 74. That makes the band 0.30 eV wide at half its height in the cold, and 0.57 eV at 300 K. The two states' parabolas cross 0.01 eV up, which is the classical barrier to capture without light. Any error in HSE06's gap passes into these energies. One pair of parabolas doesn't describe so long a move, so the phonons' energy, the Huang–Rhys factor and the barrier can't be trusted. By these energies so much of what the capture frees goes to phonons that it would hardly give light, so its peak and width are only for information. In our one test, HSE06 put the emission of C in GaN 0.6 eV too low.", "The charge 0 is stable by only 0.02 eV, which is within this method's error, so it may not be stable at all."]}, "run_times": {"this_property": ["Our DFT code, r²SCAN single point (8 atoms, 54 k-points): 4 s on 4 vCPUs (AMD EPYC).", "Our DFT code, HSE06 single point with band energies (8 atoms, 54 k-points, bands at 2 k-points): 17 s on 16 vCPUs (AMD EPYC).", "Our DFT code, r²SCAN single point with band energies (8 atoms, 108 k-points, bands at 4 k-points): 5 s on 4 vCPUs (AMD EPYC).", "Our DFT code, r²SCAN DFPT Γ-point phonons, permittivity and Born charges with their ground state (8 atoms, 5×5×5 k-mesh, 5×5×5 k-mesh for the density and further k-points of its own for the field's response): 19 s on 16 vCPUs (AMD EPYC).", "pydefect, finite-size charge corrections, 51 runs: 1 to 3 s each on 4 vCPUs, summing to 1.9 min.", "Its runs, timed or not, include those on the perfect crystal, and the semilocal search for the defect's structures."]}}